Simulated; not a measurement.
{"formula": "NiTe5", "space_group": "Cmmm", "property": "one free layer's structure and bands, and the energy to peel it off the crystal", "method": {"name": "r²SCAN+rVV10", "program": "dft", "known_error": "In our tests its exfoliation energies lay within the wide scatter of measurements for three crystals and 35% under the one measurement for a fourth, and of gapless layers only graphene has been compared, whose work function it put 0.3 eV too low."}, "notes": ["The layer's values leave out spin–orbit coupling.", "The shortest contact between the crystal's layers is Te–Te.", "The layer was relaxed with about 14 Å of vacuum between its images, keeping its symmetry, and wasn't tested for distortions or unstable vibrations. Its cell is converged to about 0.3% by its stress, with any steps made between relaxations in fixed cells.", "The space group and the ground state are the bulk crystal's, as are the sizes of the errors in the later notes, though their warnings about the method hold for the layer too."], "caution": "Some of these results are doubtful; see the notes after them.", "structure": {"free_layer": {"layer_group_in_its_standard_setting": "pmmm", "cell": {"a": 6.007, "b": 7.809, "gamma": 90.0}, "columns": ["element", "x", "y", "height_Å"], "atoms": [["Ni", 0.5, 0.25, 0.0], ["Ni", 0.5, 0.75, 0.0], ["Te", 0.0, 0.0, -2.233], ["Te", 0.0, 0.5, -2.233], ["Te", 0.5, 0.0, -1.677], ["Te", 0.5, 0.5, -1.677], ["Te", 0.0, 0.25, 0.0], ["Te", 0.0, 0.75, 0.0], ["Te", 0.5, 0.0, 1.677], ["Te", 0.5, 0.5, 1.677], ["Te", 0.0, 0.0, 2.233], ["Te", 0.0, 0.5, 2.233]], "relaxed_in": "r²SCAN+rVV10"}, "bulk_crystal": {"cell": {"a": 3.927, "b": 14.977, "c": 5.992}, "sites": [["Ni", "2a", 0, 0, 0], ["Te", "2d", 0, 0, 0.5], ["Te", "4i", 0, 0.3872, 0], ["Te", "4j", 0, 0.3506, 0.5]], "relaxed_in": "r²SCAN+rVV10", "starting_structure": "a calculated one from the Alexandria database"}}, "values": {"exfoliation_energy_meV_per_Å2": 19.2, "exfoliation_energy_meV_per_atom": 75, "exfoliation_energy_from_a_better_stacking_meV_per_Å2": 24.6, "layer_band_gap_eV": 0.0, "layer_states_at_fermi_level_per_eV_per_atom": 0.35, "layer_work_function_eV": 4.51, "layer_magnetic_order": "none", "layer_thickness_between_outermost_nuclei_Å": 4.47, "layer_strain_when_freed_percent": {"least": -0.6, "greatest": 0.3}, "layer_spacing_in_the_crystal_Å": 7.49, "shortest_contact_between_layers_Å": 3.6}, "ground_state": {"method": "r²SCAN+rVV10", "program": "dft", "energy_above_hull_meV_per_atom": 118, "magnetic_order": "antiferromagnetic", "kind_of_order_is_decided_in_this_method": false}, "notes_on_the_results": {"notes": ["By an estimate from runs of rigid layers, the crystal would gain 5.4 meV/Å² by sliding its layers to another stacking.", "The crystal's moments died in the free layer, and its values are without them. A run can lose moments even where they would lower its energy, so the layer may still be magnetic.", "The remaining notes are on the crystal's structure and ground state.", "The magnetic order is undecided, since the lowest states are too close to rank with confidence. DFT often gives a metal weak moments that the real one lacks, so this one's may not be real."]}, "run_times": {"this_property": ["r²SCAN+rVV10 single point, 26 runs (12 atoms, spin-polarised): from 16 s (63 k-points, cell with vacuum) to 2.0 min (630 k-points) on 16 vCPUs, summing to 33 min.", "r²SCAN+rVV10 relaxation in a fixed cell, 4 runs (12 atoms, 70 k-points, spin-polarised, cell with vacuum): from 28 s to 35 s (both of those: 4 steps) on 16 vCPUs, summing to 2.1 min.", "r²SCAN+rVV10 single point with band energies (12 atoms, 63 k-points, bands at 86 k-points, cell with vacuum): 39 s on 16 vCPUs (AMD EPYC).", "Together these used 9.4 vCPU-hours."]}}